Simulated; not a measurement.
{"formula": "RbCoF3", "space_group": "Pm-3m", "property": "relaxed structure and ground state", "method": {"name": "MS2", "program": "VASP 6.6.1", "in_general": "The crystal is relaxed with density functional theory in VASP, a plane-wave PAW code, using MS2, a meta-GGA functional, with spin. DFT starts from a learned potential's guess (PET-MAD or PET-OMat) where that lies near the starting structure, and from the starting structure too where the guess goes far. A few collinear magnetic orders are tried wherever a moment survives, and the relaxation keeps the starting symmetry unless such an order lowers it. All this is at 0 K, for perfectly ordered crystals, without zero-point energy, spin–orbit coupling, a Hubbard U or long-range dispersion forces. VASP gives the energies, forces and stresses, and our own optimiser moves the atoms and the cell, with the stress corrected for the finite cutoff. In our tests, runs on one structure settled in states up to 0.17 eV per atom apart, and volumes were up to 8% too small."}, "caution": "Some of these results are doubtful; see the notes after them.", "values": {"volume_Å3_per_atom": 13.96, "density_g_per_cm3": 4.79, "formation_energy_eV_per_atom": -2.354, "band_gap_eV": 2.38, "least_direct_gap_eV": 2.38, "magnetic_order": "antiferromagnetic", "net_spin_moment_μB_per_formula_unit": 0.0, "largest_atomic_spin_moment_μB": 2.57}, "structure": {"cell": {"a": 4.118}, "sites": [["Rb", "1a", 0, 0, 0], ["Co", "1b", 0.5, 0.5, 0.5], ["F", "3c", 0, 0.5, 0.5]], "relaxed_in": "MS2", "starting_structure": "a calculated one from the Materials Cloud three-dimensional crystals database, as copied in the data set Massive Atomic Diversity", "before_relaxation": {"space_group": "Pm-3m", "cell": {"a": 4.081}, "sites": [["Rb", "1a", 0, 0, 0], ["Co", "1b", 0.5, 0.5, 0.5], ["F", "3c", 0, 0.5, 0.5]]}}, "notes_on_the_results": {"notes": ["Relaxed RbCoF₃: space group Pm-3m, 5 atoms in the primitive cell, 13.96 Å³ per atom, 4.79 g/cm³", "Neighbours: Rb has 12 F at 2.91 Å [RbF₁₂ cuboctahedron]. Co has 6 F at 2.06 Å [CoF₆ octahedron]. F has 2 Co at 2.06 Å (180° apart) and 4 Rb at 2.91 Å. The shortest Rb–Co distance is 3.57 Å.", "Formation energy: −2.354 eV per atom, from bcc Rb (space group Im-3m), ferromagnetic fcc Co (space group Fm-3m, not its usual form) and F₂ molecules.", "Magnetism: antiferromagnetic, with no net moment. Spins are opposed in all of the Co–Co pairs at 4.12 Å and in none at 5.82 Å. The spins form alternating (111) layers, 2.4 Å apart. The pairs that F bridges at over 140° are Co–F–Co at 4.12 Å (180°), all opposed. The moments within atomic spheres, whose radii are about 0.4 of each atom's shortest bond and so grow with it, are Co ±2.57 μB.", "This is the lowest state found from 19 collinear starts. On one structure close to the final one, rougher runs with fewer k-points give the states these energies in meV per Co, by the share of Co–Co pairs that are opposed: this order (all at 4.12 Å), −771; 2/3 at 4.12 Å, −747; 1/3 at 4.12 Å, −81; parallel, 0. With the full k-points, this state lies 283 meV per Co below parallel spins. Its orbitals stay ordered only under a strain of 1.5%, more than they cause, so that was kept, and its energy is a little above its minimum. In the list, the states at −81 and 0 are metals.", "The starting symmetry leaves electrons in a partly filled degenerate level, so strains that split it were tried too, and led to this state. Parallel spins weren't found with it split alike, so the difference between the two isn't a coupling of spins alone, and isn't counted as one.", "That distortion strains the crystal by up to 1.5%, which is averaged out in the structure above.", "Band gap (MS2): 2.38 eV, direct. That is in the zone of the magnetic cell, which is twice as large as the crystal's primitive cell and folds its bands."]}, "run_times": {"this_calculation": ["VASP, MS2 single point, 24 runs: from 58 s (5 atoms, 256 k-points, light settings) to 13 min (10 atoms, 64 k-points, spin-polarised, light settings) on 4 vCPUs, summing to 1.8 h.", "VASP, MS2 single point, 2 runs (10 atoms, 5×5×5 k-mesh, spin-polarised): 3.5 to 6.8 min each on 16 vCPUs (AMD EPYC).", "The learned potential PET-OMat, finite-difference Hessian to precondition DFT's relaxation, 7 runs: from 8 s (5 atoms) to 15 s (10 atoms) on 4 vCPUs, summing to 71 s.", "VASP, MS2 relaxation, 7 runs (spin-polarised): from 3.2 min (5 atoms, 7×7×7 k-mesh, 3 steps) to 19 min (10 atoms, 5×5×5 k-mesh, 3 steps) on 16 vCPUs, summing to 65 min.", "VASP, MS2 single point with band energies (10 atoms, 5×5×5 k-mesh, bands at 70 k-points, spin-polarised): 6.9 min on 16 vCPUs (AMD EPYC).", "Together these used 29 vCPU-hours."]}}